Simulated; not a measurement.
{"formula": "ZrS3", "space_group": "P2_1/m", "property": "the phonon spectrum, its stability, and the vibrational entropy and zero-point energy", "method": {"name": "harmonic phonons, starting from the crystal as relaxed in r²SCAN+rVV10", "program": "dft", "settings": {"functional": "PBEsol"}, "run_in": "PBEsol", "as_run": ["The crystal was first relaxed again in that method, from 20.92 to 20.63 Å³ per atom. That method has no dispersion forces, so the low modes that move whole layers, chains or molecules are unsure.", "The LO–TO splitting is from Born charges and ε∞ found by perturbation theory with PBEsol."], "by_quantity": ["standard entropy: PBEsol, harmonic, at 298 K, on the crystal relaxed again in that", "heat capacity: PBEsol, harmonic, at constant volume, at 298 K, on the crystal relaxed again in that", "highest phonon at Γ without LO–TO splitting: PBEsol, harmonic, on the crystal relaxed again in that"], "in_general": "Force constants come from frozen waves, after relaxing the crystal again if the functional is another, and the LO–TO splitting from Born charges. Anharmonicity is left out, so a structure that heat keeps stable can have imaginary modes. Soft modes depend strongly on the cell, and therefore on the functional. Nine in ten simple crystals' entropies lie within 6% of measured ones (76 tests; CRC Handbook; Robie and Hemingway, 1995). The DFT code gives the forces and Born charges. Our own scripts find the force constants and frequencies at the calculated wavevectors. phonopy interpolates between them, and the scripts sum over its modes."}, "notes": ["Dispersion: every mode's frequency in cm⁻¹ along three lines from Γ, in the reciprocal axes of the conventional cell, up to the wave that doubles the primitive cell. A point with * is interpolated. At ζ = 0 the modes have the field of a long wave along that line."], "caution": "Some of these results are doubtful; see the notes after them.", "structure": {"cell": {"a": 5.147, "b": 3.637, "c": 9.014, "beta": 97.38}, "sites": [["Zr", "2e", 0.2153, 0.25, 0.3453], ["S", "2e", 0.0274, 0.25, 0.8285], ["S", "2e", 0.626, 0.25, 0.8317], ["S", "2e", 0.7375, 0.25, 0.4456]], "relaxed_in": "r²SCAN+rVV10", "starting_structure": "a calculated one from the Materials Project"}, "values": {"has_no_imaginary_phonon_by_PBEsol": true, "lowest_optical_phonon_at_Γ_(negative_if_imaginary)_by_PBEsol_in_cm⁻¹": 73, "highest_phonon_at_Γ_without_the_LO_shift_by_PBEsol_in_cm⁻¹": 514, "lowest_phonon_among_the_waves_that_double_the_cell_(negative_if_imaginary)_by_PBEsol_in_cm⁻¹": 15, "most_imaginary_phonon_(negative_or_0_if_there_is_none)_by_PBEsol_in_cm⁻¹": 0, "top_of_the_phonon_spectrum_by_PBEsol_in_cm⁻¹": 531, "mean_phonon_frequency_by_PBEsol_in_cm⁻¹": 235, "ratio_of_the_lowest_phonon_gap's_upper_edge_to_its_lower_(1_if_there_is_no_gap)_by_PBEsol": 1.43, "zero-point_energy_by_PBEsol_in_meV_per_atom": 43.7, "vibrational_entropy_at_298_K_by_PBEsol_in_J/(K·mol_of_atoms)": 26.9, "harmonic_heat_capacity_at_298_K_by_PBEsol_in_J/(K·mol_of_atoms)": 22.1}, "notes_on_the_results": {"notes": ["Harmonic phonons with PBEsol, by frozen waves at 10 distinct wavevectors, interpolated by phonopy from a superlattice that is at least 12 Å across. The crystal was first relaxed again in that method, from 20.92 to 20.63 Å³ per atom. That method has no dispersion forces, so the low modes that move whole layers, chains or molecules are unsure. The LO–TO splitting is from Born charges and ε∞ found by perturbation theory with PBEsol.", "Structure in PBEsol: {\"group\": \"P2_1/m\", \"cell\": {\"a\": 5.08, \"b\": 3.601, \"c\": 9.091, \"beta\": 97.14}, \"sites\": [[\"Zr\", \"2e\", 0.2161, 0.25, 0.3475], [\"S\", \"2e\", 0.0272, 0.25, 0.8246], [\"S\", \"2e\", 0.6179, 0.25, 0.8248], [\"S\", \"2e\", 0.7378, 0.25, 0.4454]]} Neighbours: Zr has 8 S (2 at 2.59, 4 at 2.60 and 2 at 2.69 Å). S1 has 1 S at 2.08 Å and 2 Zr at 2.60 Å. S2 has 1 S at 2.08 Å and 2 Zr at 2.60 Å. S3 has 4 Zr (2 at 2.59 and 2 at 2.69 Å). The shortest Zr–Zr distance is 3.60 Å.", "Stability: no mode is imaginary at the wavevectors that were calculated, and the interpolation finds none between them, though it can miss a weak instability to a uniform strain.", "At Γ the optical modes are at 73, 78, 91, 110, 137, 139, 143, 213, 218, 240, 241, 244, 270, 270, 273, 308, 313, 324, 344, 511 and 514 cm⁻¹. That is without the field of a longitudinal wave, which raises no mode above the highest. The whole spectrum's top is 531 cm⁻¹.", "On the zone's boundary, where a wave doubles the cell, the lowest mode at each point is 15 cm⁻¹ at q = (0, 0, 1/2), 66 cm⁻¹ at q = (0, 1/2, 1/2), 67 cm⁻¹ at q = (0, 1/2, 0), 68 cm⁻¹ at q = (1/2, 0, 0), 68 cm⁻¹ at q = (1/2, 0, 1/2), 108 cm⁻¹ at q = (1/2, 1/2, 1/2) and 109 cm⁻¹ at q = (1/2, 1/2, 0). The softest has 51% of its kinetic energy on Zr and 49% on S, and moves the atoms mostly along a. Here q is in the reciprocal axes of the conventional cell.", "Branches, with each element's share of their kinetic energy: 22 from 0 to 352 cm⁻¹ (73% S, 27% Zr); 2 from 503 to 531 cm⁻¹ (99% S). The gap between them is 151 cm⁻¹ wide, and the frequency of its upper edge is 1.43 times that of its lower edge.", "The mean frequency is 235 cm⁻¹. By element it is 191 for Zr and 249 for S. At 298 K the root-mean-square displacement along one axis, averaged over all directions, is 0.085 Å for Zr and 0.107 Å for S. No displacement here counts as a value, and each may be far off, since they rest on a mode that is too near zero beside the calculation's noise.", "The zero-point energy is 43.7 meV per atom, and the vibrational free energy, with it, is 4 meV per atom at 298 K, −109 at 600 K and −316 at 1000 K. At 298 K the entropy is 26.9 and the heat capacity at constant volume 22.1 J/(K·mol of atoms), which is 88% of 3R. These leave out anharmonicity and thermal expansion.", "Along (ζ, 0, 0), ζ = 0: 0 (×3), 73, 79, 91, 110, 137, 139, 143, 213, 218, 241, 243, 244, 270, 270, 273, 313, 324, 328, 344, 511, 514; ζ = 1/8*: 16, 27, 42, 84, 88, 89, 115, 138, 143, 145, 213, 218, 240, 243, 246, 268, 272, 275, 313, 316, 327, 346, 514, 517; ζ = 1/4*: 37, 48, 73, 81, 106, 111, 128, 136, 151, 153, 212, 217, 239, 243, 252, 267, 271, 285, 302, 315, 325, 346, 519, 523; ζ = 3/8*: 59, 61, 75, 85, 124, 132, 135, 140, 158, 161, 211, 215, 239, 242, 259, 265, 269, 286, 299, 317, 324, 341, 525, 529; ζ = 1/2: 68, 70, 75, 79, 133, 135, 142, 143, 162, 162, 212, 212, 240, 241, 264, 264, 273, 274, 309, 310, 331, 333, 527, 531.", "Along (0, ζ, 0), ζ = 0: 0 (×3), 73, 78, 91, 110, 137, 139, 143, 214, 218, 240, 241, 270, 270, 273, 308, 313, 319, 324, 344, 511, 514; ζ = 1/8*: 27, 32, 68, 71, 76, 100, 115, 134, 159, 167, 223, 229, 243, 255, 265, 267, 270, 306, 306, 322, 325, 336, 510, 513; ζ = 1/4*: 60, 61, 68, 79, 102, 110, 140, 151, 190, 206, 236, 240, 246, 253, 262, 264, 280, 296, 304, 318, 323, 328, 507, 510; ζ = 3/8*: 66, 68, 90, 100, 111, 114, 169, 170, 215, 230, 239, 240, 243, 244, 266, 269, 284, 288, 305, 313, 317, 322, 504, 506; ζ = 1/2: 67 (×2), 107 (×2), 115 (×2), 175 (×2), 226 (×2), 241 (×2), 250 (×2), 269 (×2), 279 (×2), 309 (×2), 317 (×2), 503 (×2).", "Along (0, 0, ζ), ζ = 0: 0 (×3), 73, 78, 91, 110, 137, 139, 143, 213, 218, 240, 241, 244, 270, 272, 273, 308, 313, 324, 352, 514, 515; ζ = 1/8*: 5, 7, 12, 71, 80, 91, 110, 138, 139, 143, 213, 218, 240, 241, 244, 270, 272, 273, 308, 313, 324, 352, 514, 515; ζ = 1/4*: 10, 13, 22, 69, 83, 90, 109, 137, 138, 143, 213, 218, 240, 241, 244, 269, 272, 273, 308, 313, 324, 352, 514, 515; ζ = 3/8*: 13, 17, 29, 67, 85, 90, 108, 135, 138, 143, 213, 217, 241, 241, 243, 269, 272, 273, 308, 312, 323, 352, 514, 515; ζ = 1/2: 15, 18, 31, 66, 86, 89, 108, 134, 138, 142, 213, 217, 241, 241, 243, 269, 272, 273, 309, 312, 323, 352, 514, 515."], "on_the_method": {"caveats": ["Harmonic phonons with PBEsol, by frozen waves at 10 distinct wavevectors, interpolated by phonopy from a superlattice that is at least 12 Å across. The crystal was first relaxed again in that method, from 20.92 to 20.63 Å³ per atom. That method has no dispersion forces, so the low modes that move whole layers, chains or molecules are unsure."]}}, "run_times": {"this_calculation": ["PBEsol single point, 19 runs (8 atoms): from 4 s (60 k-points) to 32 s (384 k-points) on 4 vCPUs, summing to 6.0 min.", "PBEsol single point, 72 runs: from 9 s (16 atoms, 192 k-points) to 44 s (32 atoms, 96 k-points) on 16 vCPUs, summing to 20 min.", "PBEsol relaxation, 2 runs (8 atoms): 6 s (60 k-points, 8 steps) and 9 s (120 k-points, 3 steps) on 4 vCPUs.", "PBEsol relaxation (8 atoms, 252 k-points, 2 steps): 4 s on 16 vCPUs (AMD EPYC).", "PBEsol single point with band energies, 4 runs (8 atoms, 150 k-points): from 5 s (bands at 36 k-points) to 8 s (bands at 227 k-points) on 4 vCPUs (AMD EPYC), summing to 25 s.", "PBEsol DFPT permittivity and Born charges with their ground state (8 atoms, 150 k-points, further k-points of its own for the field's response): 16 s on 16 vCPUs (AMD EPYC).", "phonopy, phonon spectrum and thermal properties from given force constants (8 atoms): 3 s on 4 vCPUs (AMD EPYC).", "phonopy, phonon dispersion from given force constants (8 atoms): 2 s on 4 vCPUs (AMD EPYC).", "Together these used 5.9 vCPU-hours."]}}